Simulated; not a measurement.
{"material": "amorphous Al₄₈Si₃₆P₁₆ oxide", "family": "silicate glasses and oxynitrides", "design": {"base": "Al", "second": "P", "second_percent": 16, "third": "Si", "third_percent": 36, "fourth": null, "fourth_percent": 0, "nitrogen": 0}, "nominal_atomic_percent": {"Al": 16.9, "O": 64.79, "P": 5.63, "Si": 12.68}, "method": "One cell of this glass, which learned potentials quenched from the melt and DFT then relaxed. One cell's values scatter about the glass's. Springs kept the hot anions from pairing. So fast a quench leaves more disorder than a real glass has, and the composition may really crystallise or unmix. VASP then calculated the cells in r²SCAN+rVV10 at one k-point, without spin. A cell counts as relaxed if no force is over 0.15 eV/Å. A learned potential proposes how the ions follow a strain or a field, and directions in which it slides are pinned. That can leave one cell's modulus a fifth too high. The moduli are Voigt's averages, an upper bound. Neighbours are counted within 1.32 times the cation's usual distance to its three nearest anions, and their means are over the cations. The mean bond length averages each kind of bond's median. The formation energy is from the elements' crystals and molecules, whose runs had their own cutoff and k-meshes, with no correction. The electrons' responses are plain r²SCAN's. The spectrum is of independent electrons on a finer mesh, with the empty bands raised by HSE06's shift. Tauc's line is fitted where α is 30,000 to 200,000 per cm, and no gap is given where it ends well below the cells' lowest transitions. The index is at 633 nm, from ε∞ in a finite field, with that spectrum's dispersion.", "check_against_measurements": {"summary": "Against measurements on dense films and bulk glasses of oxides and oxynitrides, this method's mean error, and its root-mean-square error in a change, were: density 1% low and 5% (45 cases); Young's modulus 18% low and 21% (29 cases); index 1% high and 3% (34 cases); dielectric constant κ 3% low and 37% (76 cases); Tauc gap 13% low and 23% (31 cases, and 1 with no value). Over amorphous materials of all sorts, they were 1% high and 2% for 50 bond lengths, and 1% high and 13% for 53 coordination numbers. No formation energy or thermal conductivity was compared.", "properties": {"density": {"bar": "met", "least_change_taken_as_resolved": "12%"}, "Young's modulus": {"bar": "missed, with an error in a change of 21% (23% among films), against a bar of 11% and 64% for predicting no change", "least_change_taken_as_resolved": "26%"}, "refractive index": {"bar": "missed, with an error in a change of 4.1% among films, against a bar of 3.5% and 19% for predicting no change", "least_change_taken_as_resolved": "7%"}, "dielectric constant κ": {"bar": "missed, with an error in a change of 37% (45% among films), against a bar of 15% and 90% for predicting no change", "least_change_taken_as_resolved": "57%"}, "Tauc gap": {"bar": "missed, with an error in a change of 23%, against a bar of 9% and 39% for predicting no change", "least_change_taken_as_resolved": "26%"}, "mean bond length": {"bar": "missed, with an error in a change of 2.7% among films, against a bar of 2% and 22% for predicting no change", "least_change_taken_as_resolved": "4%"}, "mean coordination number": {"bar": "missed, with an error in a change of 13% (15% among films), against a bar of 10% and 69% for predicting no change", "least_change_taken_as_resolved": "17%"}}}, "atoms_in_the_cell": {"Al": 16, "O": 63, "P": 6, "Si": 12}, "density_g_per_cm3": 2.485, "youngs_modulus_gpa": 78.1, "mean_coordination": 4.118, "mean_bond_length_angstrom": 1.683, "formation_energy_ev_per_atom": -2.915, "static_dielectric_constant": 4.782, "refractive_index": 1.523, "tauc_gap_ev": 6.568, "bulk_modulus_gpa": 52.348, "shear_modulus_gpa": 31.206, "electronic_dielectric_constant": 2.293, "hse06_gap_between_levels_at_gamma_ev": 5.995, "failures": [], "structure_from_the_learned_potential": {"cubic_cell_side_angstrom": 10.957, "positions_angstrom": {"Al": [[8.827, 7.135, 3.46], [8.212, 10.903, 5.619], [5.07, 6.05, 2.028], [3.807, 7.241, 4.106], [0.777, 8.539, 4.334], [4.36, 4.047, 4.504], [9.783, 4.313, 10.288], [1.652, 4.833, 8.611], [5.814, 3.797, 7.512], [8.611, 10.295, 9.407], [1.436, 7.974, 1.265], [10.118, 4.649, 7.154], [1.467, 6.778, 6.356], [2.168, 10.603, 3.104], [3.548, 2.359, 7.174], [2.961, 10.233, 10.206]], "O": [[3.039, 9.194, 6.744], [9.141, 9.834, 6.576], [9.65, 10.463, 10.795], [2.81, 4.4, 9.803], [6.952, 10.051, 4.779], [6.074, 3.828, 3.937], [0.349, 8.19, 6.38], [2.172, 7.405, 4.788], [4.676, 2.46, 8.544], [5.093, 8.303, 4.753], [0.732, 10.584, 7.16], [0.895, 3.912, 3.011], [4.494, 5.691, 3.657], [3.863, 9.326, 9.041], [9.166, 6.035, 6.949], [10.13, 9.264, 8.76], [3.831, 10.297, 2.623], [4.22, 7.673, 2.361], [6.859, 4.832, 6.258], [9.696, 3.002, 6.676], [2.117, 3.481, 7.417], [7.254, 7.828, 5.862], [1.551, 1.219, 2.834], [1.69, 10.173, 4.806], [8.568, 3.358, 4.538], [2.933, 4.9, 5.368], [1.339, 9.052, 2.672], [6.662, 5.77, 1.553], [9.573, 1.044, 4.939], [10.822, 4.529, 8.779], [0.306, 8.267, 0.018], [6.545, 1.719, 10.24], [8.068, 5.877, 4.586], [2.463, 3.845, 1.185], [3.013, 0.84, 6.64], [1.989, 6.353, 7.917], [9.169, 6.314, 2.001], [5.542, 9.245, 0.722], [8.284, 0.899, 8.669], [4.59, 3.164, 0.107], [2.932, 8.964, 0.565], [4.153, 5.553, 0.616], [7.257, 3.208, 8.353], [5.609, 7.306, 9.872], [7.616, 1.595, 6.111], [5.141, 5.243, 8.409], [1.29, 10.515, 9.973], [7.088, 9.532, 9.53], [5.458, 9.975, 7.146], [10.129, 8.03, 4.06], [7.043, 6.73, 7.955], [8.497, 5.42, 10.531], [4.684, 7.546, 7.549], [0.027, 4.387, 0.527], [3.418, 2.923, 3.571], [1.504, 6.294, 1.738], [3.974, 0.679, 10.431], [4.722, 3.261, 6.208], [7.752, 7.801, 0.374], [8.896, 2.764, 10.168], [7.233, 8.038, 3.38], [1.337, 2.669, 5.103], [0.524, 5.124, 6.088]], "P": [[8.913, 2.261, 5.586], [7.776, 2.169, 9.347], [4.349, 9.154, 7.617], [3.513, 4.264, 0.172], [5.618, 6.678, 8.473], [6.597, 8.573, 4.657]], "Si": [[1.093, 4.737, 1.632], [10.558, 9.411, 7.162], [2.124, 10.53, 6.345], [7.707, 6.339, 6.425], [10.928, 9.649, 10.263], [1.842, 2.642, 3.508], [6.536, 8.522, 10.614], [1.725, 4.017, 5.875], [8.043, 6.257, 0.86], [4.91, 1.894, 10.065], [7.321, 4.417, 4.646], [4.208, 9.127, 1.612]]}}, "structure_relaxed_by_dft": {"cubic_cell_side_angstrom": 10.946, "positions_angstrom": {"Al": [[8.812, 7.131, 3.453], [8.192, 10.907, 5.614], [5.078, 6.041, 2.028], [3.8, 7.225, 4.1], [0.777, 8.526, 4.327], [4.365, 4.038, 4.505], [9.783, 4.302, 10.27], [1.656, 4.822, 8.609], [5.805, 3.802, 7.51], [8.6, 10.28, 9.374], [1.437, 7.964, 1.259], [10.111, 4.65, 7.15], [1.463, 6.772, 6.354], [2.162, 10.591, 3.094], [3.549, 2.356, 7.171], [2.952, 10.218, 10.198]], "O": [[3.037, 9.179, 6.732], [9.115, 9.83, 6.573], [9.621, 10.457, 10.774], [2.811, 4.404, 9.803], [6.937, 10.042, 4.78], [6.074, 3.807, 3.932], [0.346, 8.181, 6.365], [2.167, 7.391, 4.783], [4.67, 2.465, 8.542], [5.081, 8.296, 4.74], [0.726, 10.572, 7.142], [0.891, 3.91, 3.015], [4.506, 5.681, 3.658], [3.837, 9.306, 9.028], [9.165, 6.04, 6.94], [10.119, 9.25, 8.747], [3.823, 10.278, 2.622], [4.222, 7.656, 2.355], [6.85, 4.83, 6.255], [9.682, 3.007, 6.675], [2.122, 3.479, 7.412], [7.226, 7.822, 5.863], [1.54, 1.216, 2.817], [1.695, 10.158, 4.793], [8.575, 3.364, 4.537], [2.936, 4.896, 5.359], [1.338, 9.039, 2.665], [6.667, 5.758, 1.544], [9.568, 1.046, 4.945], [10.816, 4.515, 8.77], [0.293, 8.261, 0.028], [6.544, 1.718, 10.225], [8.06, 5.877, 4.581], [2.464, 3.843, 1.191], [3.012, 0.839, 6.638], [1.971, 6.351, 7.922], [9.17, 6.305, 2.0], [5.539, 9.234, 0.718], [8.281, 0.904, 8.651], [4.579, 3.155, 0.112], [2.927, 8.945, 0.561], [4.159, 5.538, 0.622], [7.248, 3.208, 8.342], [5.6, 7.298, 9.865], [7.601, 1.612, 6.095], [5.132, 5.241, 8.404], [1.282, 10.51, 9.966], [7.08, 9.514, 9.501], [5.446, 9.966, 7.153], [10.113, 8.031, 4.056], [7.036, 6.721, 7.955], [8.503, 5.419, 10.506], [4.68, 7.538, 7.544], [0.034, 4.382, 0.523], [3.417, 2.919, 3.568], [1.513, 6.291, 1.744], [3.978, 0.665, 10.426], [4.719, 3.263, 6.205], [7.754, 7.797, 0.376], [8.882, 2.766, 10.156], [7.221, 8.029, 3.382], [1.339, 2.659, 5.1], [0.524, 5.122, 6.079]], "P": [[8.909, 2.266, 5.583], [7.77, 2.169, 9.33], [4.339, 9.142, 7.611], [3.51, 4.26, 0.178], [5.612, 6.673, 8.468], [6.583, 8.568, 4.656]], "Si": [[1.091, 4.735, 1.637], [10.538, 9.401, 7.148], [2.123, 10.52, 6.333], [7.7, 6.34, 6.421], [10.906, 9.644, 10.256], [1.84, 2.635, 3.502], [6.536, 8.516, 10.6], [1.726, 4.012, 5.868], [8.048, 6.25, 0.851], [4.909, 1.888, 10.058], [7.316, 4.414, 4.64], [4.205, 9.11, 1.607]]}}, "run_times": ["melt and quench on the learned potential PET-MAD-S 1.6 (with VASP's single points, to correct its pressure), 6 runs (97 to 99 atoms): 7,129 to 7,896 s each on 4 vCPUs (AMD EPYC).", "r²SCAN+rVV10 relaxation in VASP, 6 runs (97 to 99 atoms): 225 to 375 s each on 16 vCPUs (AMD EPYC, Intel Xeon).", "r²SCAN response to a field in VASP, 4 runs (97 to 99 atoms): 854 to 1,425 s each on 16 vCPUs (AMD EPYC, Intel Xeon).", "r²SCAN response to a field in VASP (again, by damped steps, as the Born charges had missed their sum rule), with no result: 2,753 s on 16 vCPUs (AMD EPYC).", "r²SCAN+rVV10 force constants in VASP, 4 runs (97 to 99 atoms): 563 to 688 s each on 16 vCPUs (AMD EPYC).", "r²SCAN+rVV10 elastic constants in VASP, 6 runs (97 to 99 atoms): 648 to 1,205 s each on 16 vCPUs (AMD EPYC, Intel Xeon).", "HSE06 levels in VASP, 4 runs (97 to 99 atoms): 104 to 524 s each on 16 vCPUs (AMD EPYC).", "r²SCAN optical spectrum in VASP, 4 runs (97 to 99 atoms): 516 to 707 s each on 16 vCPUs (AMD EPYC).", "r²SCAN response to a field in VASP (again, by damped steps, as the Born charges had missed their sum rule) (97 atoms): 1,667 s on 16 vCPUs (AMD EPYC)."]}